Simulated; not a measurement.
{"formula": "Na2Co(SO4)2·4H2O", "space_group": "P2_1/c", "property": "band gap", "method": {"name": "HSE06, without phonons or spin–orbit coupling", "program": "dft", "known_error": "In our tests on 44 magnetic insulators of 3d metals, HSE06 missed the measured gap, mostly an edge of absorption, by 0.7 eV on average, and was usually too wide."}, "notes": ["The least direct gap is taken within one spin.", "Excitations within a partly filled d shell can absorb light far below this gap.", "Coordinates of k are in the reciprocal axes of the conventional cell.", "The remaining notes are on the crystal's structure and ground state.", "r²SCAN+U can choose the wrong magnetic order, or give one to a crystal that really has none."], "caution": "The crystal's structure or ground state is in some doubt; see the notes after the results.", "structure": {"cell": {"a": 5.488, "b": 8.204, "c": 11.06, "beta": 99.76}, "sites": [["Na", "4e", 0.1213, 0.0737, 0.364], ["Co", "2a", 0, 0, 0], ["H", "4e", 0.2233, 0.6404, 0.3419], ["H", "4e", 0.2331, 0.0498, 0.8175], ["H", "4e", 0.2405, 0.7221, 0.0125], ["H", "4e", 0.3282, 0.6967, 0.6373], ["S", "4e", 0.3754, 0.213, 0.6368], ["O", "4e", 0.1238, 0.54, 0.3336], ["O", "4e", 0.1794, 0.715, 0.5764], ["O", "4e", 0.208, 0.0855, 0.5791], ["O", "4e", 0.3211, 0.1284, 0.0736], ["O", "4e", 0.3554, 0.2289, 0.7693], ["O", "4e", 0.3624, 0.6707, 0.8701]], "relaxed_in": "r²SCAN+U (U = 2.3 eV on Co)", "starting_structure": "a calculated one from the Materials Project"}, "values": {"band_gap_eV": 5.1, "gap_type": "indirect, but nearly direct", "valence_top_at": "Γ", "conduction_bottom_at": "zone-boundary point k = (0.5, 0, 0)", "least_direct_gap_eV": 5.12, "least_direct_gap_at": "zone-boundary point k = (0.5, 0, 0)", "sizes_of_the_largest_moments_within_atomic_spheres_μB": {"Co": 2.66}}, "ground_state": {"method": "r²SCAN+U", "program": "dft", "energy_above_hull_meV_per_atom": 0, "band_gap_eV": 3.98, "magnetic_order": "ferromagnetic", "kind_of_order_is_decided_in_this_method": false}, "notes_on_the_results": {"notes": ["Both edges belong to the minority spin.", "The remaining notes are on the crystal's structure and ground state.", "The magnetic order is undecided, since the lowest states are too close to rank with confidence."]}, "run_times": {"this_property": ["HSE06 single point with band energies (50 atoms, 18 k-points, bands at 6 k-points, spin-polarised): 3.1 min on 16 vCPUs (AMD EPYC)."]}}